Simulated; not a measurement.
{"formula": "YGaS3", "space_group": "Ama2", "property": "point defect", "of": {"defect": "Mg on Ga's site"}, "method": {"name": "r²SCAN+rVV10 supercell at one k-point, searched from several starting structures in PBEsol, corrected for its size, and set against HSE06's band edges", "program": "VASP 6.6.1, with our DFT code for the band edges and the permittivity, and pydefect 0.10.1 for the correction", "known_error": "Twenty-four acceptors' levels were 0.26 eV from measured ones on average, and mostly too deep; formation energies were 0.5 eV off for Schottky and Frenkel pairs, nearly all in halides, and a like calculation of neutral oxygen vacancies was 0.8 eV off."}, "notes": ["Charges from +1 to −1 were calculated, in a supercell of 50 atoms whose images lie 10.0 Å apart. There, at one mean-value k-point, away from Γ, VASP relaxed ten defect structures with PBEsol, and then, with r²SCAN+rVV10, the best at each charge that the defect held. A relaxation stops, often at its first step in the second functional, once it is predicted to gain under 4 meV more in the first or 8 meV in the second, and that gain is counted. One that runs out of steps may have up to 50 meV left. The size correction (after Kumagai and Oba) uses a static permittivity of 5.8 to 11.4 by axis.", "Only the nearest neighbours are listed, so longer bonds may be left out.", "The remaining notes are on the crystal's structure and ground state.", "The gap in r²SCAN+rVV10 is typically 20 to 30% too narrow, by our tests."], "caution": "Some of these results are doubtful; see the notes after them.", "structure": {"cell": {"a": 3.861, "b": 20.722, "c": 6.328}, "sites": [["Y", "4b", 0.25, 0.1698, 0], ["Ga", "4b", 0.25, 0.3834, 0.0646], ["S", "4b", 0.25, 0.0713, 0.7063], ["S", "4b", 0.25, 0.2822, 0.2301], ["S", "4b", 0.25, 0.39, 0.7133]], "relaxed_in": "r²SCAN+rVV10", "starting_structure": "a calculated one from the Alexandria database"}, "values": {"stable_charges": null, "transition_levels": null, "formation_energy_with_fermi_level_at_valence_band_top_eV": null, "formation_energy_with_fermi_level_in_mid_gap_eV": null}, "ground_state": {"method": "r²SCAN+rVV10", "program": "our DFT code", "energy_above_hull_meV_per_atom": 63, "magnetic_order": "none"}, "notes_on_the_results": {"notes": ["The band edges are HSE06's, by our DFT code, 2.8 eV apart. Aligned by the mean electrostatic potential, HSE06's valence-band top lies 0.38 eV below r²SCAN+rVV10's, and its conduction-band bottom 0.24 eV above r²SCAN+rVV10's, whose gap is 2.22 eV with the supercell's settings. Unless it is said below, a deep level stays put while those edges move, so its depth changes by that edge's shift.", "The defect's levels aren't settled, since at a charge of +1 the whole cell rearranged. Started from the same rearrangement, the perfect supercell gains nothing that matters in PBEsol, so the rearrangement is the defect's own, and reaches too far for this cell.", "The study goes on without counting those runs of the defect, so none of the numbers below is settled. As the Fermi level rises through the gap, the defect's charge goes from 0 to −1. (0/−1) lies 0.68 eV above the valence-band top and 2.16 eV below the conduction-band bottom: its hole traps itself on a single S (one with 1 Ga, 1 Mg and 1 Y neighbours). That comes from the closed shell's own orbital, counted from the band edge, which avoids the self-interaction that spreads such a carrier. This level moves with that edge, so HSE06's shift is no part of its depth. A missing state could only deepen the acceptor level.", "At a charge of −1, it has 4 S at 2.34 to 2.51 Å, where Ga had 4 S at 2.23 to 2.34 Å. At a charge of 0 the defect has the trapped hole. 57% of its orbital is on one S, with 17% in all on two more S nearby. The first S's bond to Ga, of 2.26 Å, lengthens by 0.07 Å, its bond to Mg, of 2.46 Å, lengthens by 0.06 Å, and its bond to Y, of 2.69 Å, lengthens by 0.13 Å.", "Formation energy, not settled: 0.74 eV with the Fermi level in mid-gap (1.48 eV at the valence-band top and −0.68 eV at the conduction-band bottom), under the conditions of growth that favour the defect most, with chemical potentials, counted from the elements at 0 K, of −3.52 eV for Mg and −2.01 eV for Ga, in equilibrium with solid Ga₂S₃ from the Materials Project, solid Y₃GaS₆ from the Materials Project, solid YS₂ (structure by analogy) and solid MgGa₂S₄ from the Materials Project. Where the energy is below zero, the defect would form until it had moved the Fermi level. These energies put the crystal 63 meV per atom above its competing phases of other formulas, so it is taken as level with them, which narrows the chemical potentials' range or fixes them.", "At a charge of 0 the defect can capture an electron from the conduction-band bottom, which frees 2.16 eV. Its luminescence isn't settled, since its levels aren't, so these numbers are only for information. The atoms then move, by 4.1 amu^½ Å in mass-weighted distance, and give 0.62 eV to phonons, so the emission peaks at 1.54 eV. Of that relaxation, 0.16 eV is the correction for the cell's size, mostly for the ions' polarisation beyond it. The motion and its forces are only those within the cell. By the forces that set off that motion, the phonons' mean energy is 27 meV, and so the Huang–Rhys factor is 23. That makes the band 0.30 eV wide at half its height in the cold, and 0.44 eV at 300 K. The two states' parabolas cross 0.96 eV up, which is the classical barrier to capture without light. Any error in HSE06's gap passes into these energies.", "At a charge of +1 at least one starting structure didn't settle, or rearranged the whole cell, and is left out.", "These further numbers aren't settled. A state at a charge of +1 isn't counted, since this method can't put a further, loosely held hole on the same footing as the trapped first one. A state at a charge of +1 isn't counted, since the whole cell rearranged. If they are counted, then by r²SCAN+rVV10's own states, at +1, 0 and −1, without the trapped one, (+1/−1) lies 0.39 eV above the valence-band top, and the uncounted state at a charge of +1 misses being stable by 0.11 eV."]}, "run_times": {"this_property": ["Our DFT code, r²SCAN single point, 2 runs (10 atoms): 8 s (36 k-points) and 15 s (144 k-points) on 4 vCPUs (AMD EPYC).", "Our DFT code, r²SCAN single point with band energies, 2 runs (10 atoms, 36 k-points): 12 s (bands at 9 k-points) and 25 s (bands at 61 k-points) on 4 vCPUs (AMD EPYC).", "Our DFT code, HSE06 single point with band energies (10 atoms, 36 k-points, bands at 1 k-point): 29 s on 16 vCPUs (AMD EPYC).", "Our DFT code, r²SCAN single point with band energies (10 atoms, 72 k-points, bands at 4 k-points): 17 s on 4 vCPUs (Intel Xeon).", "Our DFT code, r²SCAN DFPT Γ-point phonons, permittivity and Born charges with their ground state (10 atoms, 60 k-points, further k-points of its own for the field's response): 22 s on 16 vCPUs (AMD EPYC).", "pydefect, finite-size charge corrections, 15 runs: 2 to 3 s each on 4 vCPUs (AMD EPYC), summing to 36 s.", "Its runs, timed or not, include those on the perfect crystal, and any on an element, but not those behind its hull of competing phases."]}}